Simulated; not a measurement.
{"formula": "Ba3CoRu2O9", "space_group": "Cmcm", "property": "a calculation that gave no result", "of": {"calculation": "the dielectric response"}, "method": {"name": "the dielectric response, for the crystal as relaxed in r²SCAN+U (U = 2.3 eV on Co)", "program": "dft"}, "notes": ["Perturbation theory here doesn't take r²SCAN+U with spin. So this calculation moves atoms for the vibrations and the Born charges, and takes the electronic permittivity from HSE06, or failing that from PBEsol. It also repeats the whole in PBEsol, for comparison.", "The remaining notes are on the crystal's structure and ground state.", "The crystal's structure is within 0.1 Å of space group P6_3/mmc.", "r²SCAN+U can choose the wrong magnetic order, or give one to a crystal that really has none.", "With a U, an order of the d orbitals can distort a crystal far more than it really does."], "caution": "The crystal's structure or ground state is in some doubt; see the notes after the results.", "structure": {"cell": {"a": 5.778, "b": 9.979, "c": 14.2}, "sites": [["Ba", "4c", 0, 0.0026, 0.25], ["Ba", "8f", 0, 0.3352, 0.0892], ["Co", "4a", 0, 0, 0], ["Ru", "8f", 0, 0.331, 0.6543], ["O", "4c", 0, 0.5184, 0.25], ["O", "8f", 0, 0.1671, 0.5855], ["O", "8g", 0.2266, 0.7435, 0.25], ["O", "16h", 0.2409, 0.4113, 0.5824]], "relaxed_in": "r²SCAN+U (U = 2.3 eV on Co)", "starting_structure": "a calculated one from the Materials Project"}, "ground_state": {"method": "r²SCAN+U", "program": "dft", "energy_above_hull_meV_per_atom": 0, "magnetic_order": "antiferromagnetic"}, "notes_on_the_results": {"notes": ["It was stopped before it finished.", "The remaining notes are on the crystal's structure and ground state.", "The crystal's relaxation began in space group P6_3/mmc with 30 atoms in the primitive cell, and didn't keep that symmetry.", "The crystal has moments on Ru, which has no U, and in our tests on such compounds the gap in r²SCAN+U was typically a third of HSE06's.", "The ground state leaves out spin–orbit coupling, which is strong on Ru, and can change or remove the moments, and with them the order and any gap."]}, "run_times": {"this_calculation": ["r²SCAN+U finite-difference Γ-point phonons with their ground state, unfinished (60 atoms, 36 k-points, spin-polarised): 5.1 h on 16 vCPUs (AMD EPYC)."]}}